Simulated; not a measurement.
{"material": "HfSn on 6H-SiC(000-1)", "family": "contacts to silicon carbide", "design": {"semiconductor": "6H-SiC", "face": "(000-1)", "contact": "HfSn"}, "name": "HfSn on 6H-SiC(000-1)", "semiconductor": "6H-SiC", "semiconductor_face": "(000-1)", "contact": "HfSn", "contact_structure": "relaxed from COD 2310242", "contact_space_group": "P2_13", "spin": "none, so any magnetic order is left out", "terminating_element": null, "segregated_element": null, "method": "Periodic cells of alternating semiconductor and contact, each with two interfaces and its own orientation of the contact, which takes the strain. The learned potential PET-MAD chose each cell's endings and arrangement. Our DFT code then relaxed all but the semiconductor's middle in r²SCAN (PAW, 480 eV). A barrier joins r²SCAN's Fermi level to the bulk's HSE06 band edges through the electrostatic potential in that middle, with spin–orbit coupling in the valence edge. It is the named face's, and the interface energy is the mean of that face's and the opposite one's. The interface energy is against the bulk semiconductor and the strained contact, whose strain energy is the learned potential's, at the chemical potentials given, which are in the middle of any range that is left free, and against the pure element for any added atoms. That with no reservoir has each cell at the potentials that favour it least, of those that the two crystals allow. A relaxation has settled once its forces are under 0.12 eV/Å and the next step promises under 0.03 eV, or once they are under 0.35 eV/Å and two steps have gained under 0.03 eV.", "check_against_measurements": {"summary": "This method failed its comparison with measurements on such contacts. Against 8 published barriers of cleanly laid or reacted contacts on bare 6H-SiC, it was 0.39 eV off (root mean square), and 0.18 eV too high on average. Seven more, on oxygen-covered 3C-SiC, were 0.71 eV too low. Over all 15, the difference between two contacts was 0.51 eV off, which is worse than the 0.41 eV of predicting none, and had the right sign in only 12 of 23 pairs that differ by 0.2 eV or more. Most compounds, and interface energies, are unchecked. The calculated gaps are 0.11 to 0.14 eV under the measured ones in Hara's thesis (Kyoto University). So these values are this method's, and aren't known to be a real contact's.", "properties": {}}, "notes": ["on this polar face the barrier is rough, as the potential's slope in the semiconductor's middle is followed in a straight line to the face", "every interface is clean and at 0 K; the search lets the outer 3 to 4 Å of each crystal mix, which for a reactive metal can take up most or all of the contact, as that may be only 11 Å thick", "the search is short and can miss the lowest arrangement, and the barriers have no image lowering or band bending", "the k-mesh is shifted to leave out the zone's centre, so states at a band's very edge aren't sampled; a negative barrier means that the Fermi level lies in the band, and its size is rough", "VASP supplied the band edges' small steps from the k-mesh to the true extrema, and the spin–orbit shift", "the search could add or remove outer atoms, so the element that meets the contact needn't be the one that usually ends this face"], "electron_barrier_eV": 0.98, "hole_barrier_eV": 1.93, "hse06_band_gap_eV": 2.91, "interface_energy_J_per_m2": 1.37, "interface_energy_with_no_reservoir_J_per_m2": 1.62, "values_are": "means over the cells", "cells_without_a_result": 0, "barrier_standard_error_eV": 0.19, "barrier_standard_error_is": "from the 0.27 eV by which such a contact's cells usually scatter", "chemical_potentials_against_the_elements_eV": {"Si": -0.36, "C": -0.36, "Hf": -0.36, "Sn": -0.36}, "cells": [{"contact_face": "(111)", "contact_strains_percent": [2.0, 2.0], "area_angstrom2": 57.4, "formula": "C63Hf22Si63Sn16", "electron_barrier_eV": 0.86, "hole_barrier_eV": 2.05, "interface_energy_J_per_m2": 1.28, "rough_electron_barrier_at_the_opposite_face_eV": 0.73, "k_mesh": [4, 4, 1], "largest_force_eV_per_angstrom": 0.097, "relaxation_settled": true, "thickest_mixed_layer_angstrom": 0.0, "contact_atoms": 38, "contact_atoms_over_3.6_angstrom_from_the_semiconductors": 24, "structure_from_the_learned_potential": {"lattice_angstrom": [[-7.692, -2.664, 0.0], [-1.538, -7.993, 0.0], [1.647, -2.731, 37.096]], "species": ["Hf", "Hf", "Hf", "Sn", "Hf", "Sn", "Sn", "Sn", "Hf", "Hf", "Hf", "Hf", "Si", "Si", "Si", "Si", "Si", "Si", "Si", "C", "C", "C", "C", "C", "C", "C", "Si", "Si", "Si", "Si", "Si", "Si", "Si", "C", "C", "C", "C", "C", "C", "C", "Si", "Si", "Si", "Si", "Si", "Si", "Si", "C", "C", "C", "C", "C", "C", "C", "Si", "Si", "Si", "Si", "Si", "Si", "Si", "C", "C", "C", "C", "C", "C", "C", "Si", "Si", "Si", "Si", "Si", "Si", "Si", "C", "C", "C", "C", "C", "C", "C", "Si", "Si", "Si", "Si", "Si", "Si", "Si", "C", "C", "C", "C", "C", "C", "C", "Si", "Si", "Si", "Si", "Si", "Si", "Si", "C", "C", "C", "C", "C", "C", "C", "Si", "Si", "Si", "Si", "Si", "Si", "Si", "C", "C", "C", "C", "C", "C", "C", "Si", "Si", "Si", "Si", "Si", "Si", "Si", "C", "C", "C", "C", "C", "C", "C", "Hf", "Hf", "Hf", "Hf", "Hf", "Hf", "Sn", "Sn", "Sn", "Sn", "Hf", "Hf", "Hf", "Sn", "Hf", "Sn", "Sn", "Sn", "Hf", "Hf", "Hf", "Sn", "Hf", "Sn", "Sn", "Sn"], "cartesian_positions_angstrom": [[-1.996, -6.381, -15.469], [-2.989, -3.078, -15.469], [-7.323, -6.529, -15.474], [-4.614, -7.994, -14.726], [-6.147, -3.544, -15.234], [-7.616, -9.315, -13.357], [-0.415, -1.925, -13.345], [-4.267, -4.736, -13.361], [-6.114, -6.956, -12.414], [-2.971, -7.212, -12.414], [-3.228, -1.815, -12.417], [-1.538, -4.434, -12.56], [-6.153, -3.552, -10.44], [-6.187, -8.869, -10.352], [-1.532, -0.922, -10.352], [-4.586, -6.19, -10.356], [-3.108, -3.59, -10.375], [-1.49, -6.221, -10.374], [-7.711, -6.169, -10.374], [-1.539, -4.438, -9.784], [-3.096, -1.79, -9.784], [-6.156, -7.079, -9.786], [-3.053, -7.112, -9.785], [-7.685, -9.784, -9.734], [-4.633, -4.435, -9.733], [-7.68, -4.424, -9.732], [-1.537, -4.438, -7.874], [-3.084, -1.782, -7.877], [-6.155, -7.093, -7.878], [-3.066, -7.106, -7.878], [-7.689, -9.778, -7.855], [-7.683, -4.432, -7.854], [-4.624, -4.436, -7.855], [-7.689, -7.989, -7.263], [-3.074, -5.329, -7.262], [-4.614, -7.991, -7.277], [-1.54, -2.663, -7.262], [-4.612, -2.663, -7.24], [-6.154, -5.33, -7.24], [-9.23, -10.654, -7.24], [-7.69, -7.991, -5.354], [-6.153, -5.33, -5.344], [-4.612, -2.662, -5.344], [-4.614, -7.992, -5.359], [-3.075, -5.329, -5.353], [-1.538, -2.664, -5.353], [-0.001, 0.002, -5.344], [-1.538, -4.441, -4.726], [-7.692, -4.441, -4.722], [-7.692, -9.768, -4.722], [-6.152, -7.107, -4.725], [-4.614, -4.44, -4.722], [-3.074, -1.774, -4.725], [-3.078, -7.104, -4.725], [-1.538, -4.441, -2.831], [-7.692, -4.441, -2.831], [-7.692, -9.77, -2.831], [-6.153, -7.105, -2.831], [-4.615, -4.441, -2.831], [-3.077, -1.776, -2.831], [-3.077, -7.105, -2.831], [-3.077, -3.553, -2.204], [-1.538, -0.888, -2.204], [-1.538, -6.217, -2.204], [-7.692, -6.217, -2.204], [-6.153, -3.553, -2.204], [-6.153, -8.882, -2.204], [-4.615, -6.217, -2.204], [-3.077, -3.553, -0.317], [-1.538, -0.888, -0.317], [-1.538, -6.217, -0.317], [-7.692, -6.217, -0.317], [-6.153, -3.553, -0.317], [-6.153, -8.882, -0.317], [-4.615, -6.217, -0.317], [-7.692, -7.993, 0.307], [-6.153, -5.329, 0.307], [-4.615, -2.664, 0.307], [-4.615, -7.993, 0.307], [-3.077, -5.329, 0.307], [-1.538, -2.664, 0.307], [0.0, 0.0, 0.307], [-7.692, -7.993, 2.2], [-6.153, -5.329, 2.2], [-4.615, -2.664, 2.2], [-4.615, -7.993, 2.2], [-3.077, -5.329, 2.2], [-1.538, -2.664, 2.2], [0.0, 0.0, 2.2], [-3.077, -3.553, 2.831], [-1.538, -0.888, 2.831], [-1.538, -6.217, 2.831], [-7.692, -6.217, 2.831], [-6.153, -3.553, 2.831], [-6.153, -8.882, 2.831], [-4.615, -6.217, 2.831], [-3.078, -3.557, 4.716], [-1.538, -0.894, 4.714], [-1.536, -6.218, 4.713], [-7.692, -6.219, 4.718], [-6.155, -3.553, 4.715], [-6.151, -8.882, 4.715], [-4.617, -6.218, 4.712], [-1.538, -4.444, 5.354], [-7.69, -4.443, 5.354], [-7.688, -9.769, 5.351], [-6.152, -7.106, 5.353], [-4.62, -4.442, 5.349], [-3.078, -1.782, 5.351], [-3.078, -7.108, 5.332], [-3.08, -7.106, 7.198], [-4.628, -4.449, 7.224], [-7.686, -9.763, 7.226], [-3.072, -1.788, 7.227], [-6.149, -7.105, 7.231], [-7.689, -4.443, 7.236], [-1.544, -4.446, 7.235], [-1.54, -7.975, 7.829], [-3.097, -5.342, 7.838], [-4.602, -8.005, 7.843], [-1.537, -2.668, 7.862], [-4.616, -2.675, 7.869], [-7.685, -7.991, 7.869], [-6.155, -5.335, 7.883], [-9.225, -10.636, 9.702], [-3.13, -5.354, 9.718], [-4.591, -7.977, 9.72], [-1.502, -2.692, 9.749], [-4.618, -2.677, 9.759], [-7.675, -7.941, 9.761], [-6.164, -5.369, 9.79], [-1.6, -4.473, 10.339], [-7.686, -4.392, 10.353], [-3.064, -1.787, 10.396], [-7.685, -9.761, 10.402], [-3.078, -7.097, 10.439], [-6.087, -7.127, 10.428], [-4.636, -4.466, 10.46], [-1.472, -6.1, 12.016], [-1.537, -0.884, 12.054], [-3.073, -3.58, 12.086], [-6.084, -8.879, 12.051], [-6.277, -3.594, 12.08], [-4.666, -6.232, 12.502], [-8.019, -6.086, 12.989], [-2.048, -7.531, 14.39], [-4.669, -3.66, 14.45], [-6.519, -7.822, 14.707], [-2.663, -1.561, 15.042], [-1.884, -4.677, 15.244], [-7.181, -4.873, 15.47], [-4.43, -6.254, 16.171], [-7.581, -9.882, 16.522], [-0.746, -0.555, 17.444], [-3.598, -3.149, 17.408], [-7.658, -7.14, 17.507], [-5.006, -8.253, 18.447], [-2.585, -5.728, 18.462], [-5.95, -4.878, 18.454], [-7.59, -9.843, 19.421], [-1.42, -2.727, 19.395], [-3.743, -3.944, 20.465], [-6.898, -6.788, 20.49], [-2.878, -8.106, 20.476]]}, "structure_relaxed_in_r2scan": {"lattice_angstrom": [[-7.692, -2.664, 0.0], [-1.538, -7.993, 0.0], [1.836, -2.774, 37.306]], "species": ["Hf", "Hf", "Hf", "Sn", "Hf", "Sn", "Sn", "Sn", "Hf", "Hf", "Hf", "Hf", "Si", "Si", "Si", "Si", "Si", "Si", "Si", "C", "C", "C", "C", "C", "C", "C", "Si", "Si", "Si", "Si", "Si", "Si", "Si", "C", "C", "C", "C", "C", "C", "C", "Si", "Si", "Si", "Si", "Si", "Si", "Si", "C", "C", "C", "C", "C", "C", "C", "Si", "Si", "Si", "Si", "Si", "Si", "Si", "C", "C", "C", "C", "C", "C", "C", "Si", "Si", "Si", "Si", "Si", "Si", "Si", "C", "C", "C", "C", "C", "C", "C", "Si", "Si", "Si", "Si", "Si", "Si", "Si", "C", "C", "C", "C", "C", "C", "C", "Si", "Si", "Si", "Si", "Si", "Si", "Si", "C", "C", "C", "C", "C", "C", "C", "Si", "Si", "Si", "Si", "Si", "Si", "Si", "C", "C", "C", "C", "C", "C", "C", "Si", "Si", "Si", "Si", "Si", "Si", "Si", "C", "C", "C", "C", "C", "C", "C", "Hf", "Hf", "Hf", "Hf", "Hf", "Hf", "Sn", "Sn", "Sn", "Sn", "Hf", "Hf", "Hf", "Sn", "Hf", "Sn", "Sn", "Sn", "Hf", "Hf", "Hf", "Sn", "Hf", "Sn", "Sn", "Sn"], "cartesian_positions_angstrom": [[-2.06, -6.4, -15.496], [-2.953, -3.048, -15.486], [-7.287, -6.562, -15.506], [-4.612, -7.981, -14.705], [-6.159, -3.547, -14.899], [-7.592, -9.166, -13.439], [-0.571, -1.987, -13.426], [-4.163, -4.84, -13.424], [-6.134, -6.918, -12.419], [-2.911, -7.228, -12.41], [-3.275, -1.866, -12.416], [-1.553, -4.44, -12.467], [-6.148, -3.543, -10.464], [-6.198, -8.848, -10.36], [-1.544, -0.947, -10.364], [-4.563, -6.195, -10.364], [-3.128, -3.6, -10.381], [-1.473, -6.232, -10.386], [-7.705, -6.154, -10.384], [-1.539, -4.437, -9.786], [-3.112, -1.795, -9.777], [-6.151, -7.066, -9.774], [-3.042, -7.128, -9.782], [-7.677, -9.777, -9.719], [-4.636, -4.45, -9.722], [-7.685, -4.42, -9.729], [-1.537, -4.439, -7.88], [-3.089, -1.783, -7.879], [-6.155, -7.089, -7.877], [-3.062, -7.111, -7.881], [-7.685, -9.775, -7.855], [-7.688, -4.43, -7.86], [-4.626, -4.443, -7.855], [-7.689, -7.987, -7.251], [-3.073, -5.332, -7.256], [-4.614, -7.991, -7.274], [-1.543, -2.663, -7.256], [-4.613, -2.668, -7.231], [-6.159, -5.328, -7.229], [-9.227, -10.653, -7.231], [-7.692, -7.991, -5.352], [-6.152, -5.333, -5.344], [-4.613, -2.662, -5.345], [-4.612, -7.992, -5.365], [-3.076, -5.328, -5.356], [-1.541, -2.662, -5.355], [-0.004, 0.0, -5.345], [-1.539, -4.438, -4.721], [-7.69, -4.443, -4.718], [-7.694, -9.77, -4.718], [-6.15, -7.11, -4.72], [-4.615, -4.439, -4.717], [-3.076, -1.771, -4.72], [-3.08, -7.102, -4.72], [-1.538, -4.441, -2.831], [-7.692, -4.441, -2.831], [-7.692, -9.77, -2.831], [-6.153, -7.105, -2.831], [-4.615, -4.441, -2.831], [-3.077, -1.776, -2.831], [-3.077, -7.105, -2.831], [-3.077, -3.553, -2.204], [-1.538, -0.888, -2.204], [-1.538, -6.217, -2.204], [-7.692, -6.217, -2.204], [-6.153, -3.553, -2.204], [-6.153, -8.882, -2.204], [-4.615, -6.217, -2.204], [-3.077, -3.553, -0.317], [-1.538, -0.888, -0.317], [-1.538, -6.217, -0.317], [-7.692, -6.217, -0.317], [-6.153, -3.553, -0.317], [-6.153, -8.882, -0.317], [-4.615, -6.217, -0.317], [-7.692, -7.993, 0.307], [-6.153, -5.329, 0.307], [-4.615, -2.664, 0.307], [-4.615, -7.993, 0.307], [-3.077, -5.329, 0.307], [-1.538, -2.664, 0.307], [0.0, 0.0, 0.307], [-7.692, -7.993, 2.2], [-6.153, -5.329, 2.2], [-4.615, -2.664, 2.2], [-4.615, -7.993, 2.2], [-3.077, -5.329, 2.2], [-1.538, -2.664, 2.2], [0.0, 0.0, 2.2], [-3.077, -3.553, 2.831], [-1.538, -0.888, 2.831], [-1.538, -6.217, 2.831], [-7.692, -6.217, 2.831], [-6.153, -3.553, 2.831], [-6.153, -8.882, 2.831], [-4.615, -6.217, 2.831], [-3.08, -3.557, 4.72], [-1.54, -0.889, 4.718], [-1.537, -6.216, 4.717], [-7.692, -6.218, 4.723], [-6.155, -3.55, 4.719], [-6.148, -8.879, 4.718], [-4.618, -6.218, 4.716], [-1.539, -4.442, 5.349], [-7.692, -4.44, 5.347], [-7.685, -9.764, 5.34], [-6.153, -7.105, 5.348], [-4.622, -4.442, 5.343], [-3.076, -1.783, 5.343], [-3.078, -7.104, 5.328], [-3.082, -7.105, 7.205], [-4.629, -4.442, 7.231], [-7.685, -9.757, 7.228], [-3.077, -1.784, 7.232], [-6.152, -7.105, 7.238], [-7.696, -4.438, 7.241], [-1.543, -4.44, 7.243], [-1.537, -7.967, 7.817], [-3.098, -5.338, 7.825], [-4.604, -8.005, 7.834], [-1.544, -2.662, 7.862], [-4.619, -2.667, 7.867], [-7.689, -7.989, 7.866], [-6.158, -5.331, 7.866], [-9.231, -10.631, 9.695], [-3.12, -5.334, 9.707], [-4.609, -7.993, 9.72], [-1.509, -2.679, 9.761], [-4.632, -2.66, 9.766], [-7.681, -7.947, 9.77], [-6.187, -5.355, 9.777], [-1.596, -4.466, 10.33], [-7.695, -4.374, 10.336], [-3.08, -1.783, 10.412], [-7.703, -9.753, 10.41], [-3.084, -7.1, 10.385], [-6.102, -7.133, 10.394], [-4.638, -4.448, 10.414], [-1.552, -6.127, 12.042], [-1.54, -0.868, 12.079], [-3.038, -3.56, 12.089], [-6.106, -8.901, 12.177], [-6.226, -3.606, 12.087], [-4.689, -6.241, 12.268], [-7.935, -6.11, 13.092], [-1.786, -7.671, 14.425], [-4.54, -3.756, 14.478], [-6.17, -7.806, 14.948], [-2.421, -1.784, 14.973], [-1.677, -4.827, 15.289], [-6.964, -4.954, 15.618], [-4.254, -6.124, 16.382], [-7.382, -9.973, 16.647], [-0.614, -0.64, 17.551], [-3.299, -3.176, 17.516], [-7.559, -7.169, 17.649], [-4.844, -8.287, 18.552], [-2.384, -5.802, 18.595], [-5.801, -4.882, 18.634], [-7.424, -9.912, 19.579], [-1.251, -2.771, 19.68], [-3.589, -4.101, 20.668], [-6.594, -6.816, 20.665], [-2.78, -8.049, 20.653]]}}, {"contact_face": "(111)", "contact_strains_percent": [2.0, 2.0], "area_angstrom2": 57.4, "formula": "C64Hf20Si64Sn16", "electron_barrier_eV": 1.1, "hole_barrier_eV": 1.81, "interface_energy_J_per_m2": 1.46, "rough_electron_barrier_at_the_opposite_face_eV": 0.91, "k_mesh": [4, 4, 1], "largest_force_eV_per_angstrom": 0.067, "relaxation_settled": true, "thickest_mixed_layer_angstrom": 0.2, "contact_atoms": 36, "contact_atoms_over_3.6_angstrom_from_the_semiconductors": 21, "structure_from_the_learned_potential": {"lattice_angstrom": [[6.153, 5.329, 0.0], [-7.692, 2.664, 0.0], [-1.169, -2.693, 37.11]], "species": ["Hf", "Hf", "Hf", "Sn", "Hf", "Sn", "Sn", "Sn", "Hf", "Hf", "Hf", "C", "Si", "Si", "Si", "Si", "Si", "Si", "Si", "C", "C", "C", "C", "C", "C", "C", "Si", "Si", "Si", "Si", "Si", "Si", "Si", "C", "C", "C", "C", "C", "C", "C", "Si", "Si", "Si", "Si", "Si", "Si", "Si", "C", "C", "C", "C", "C", "C", "C", "Si", "Si", "Si", "Si", "Si", "Si", "Si", "C", "C", "C", "C", "C", "C", "C", "Si", "Si", "Si", "Si", "Si", "Si", "Si", "C", "C", "C", "C", "C", "C", "C", "Si", "Si", "Si", "Si", "Si", "Si", "Si", "C", "C", "C", "C", "C", "C", "C", "Si", "Si", "Si", "Si", "Si", "Si", "Si", "C", "C", "C", "C", "C", "C", "C", "Si", "Si", "Si", "Si", "Si", "Si", "Si", "C", "C", "C", "C", "C", "C", "C", "Si", "Si", "Si", "Si", "Si", "Si", "Si", "C", "C", "C", "C", "C", "C", "C", "Hf", "Hf", "Hf", "Hf", "Si", "Sn", "Hf", "Sn", "Sn", "Sn", "Hf", "Hf", "Hf", "Sn", "Hf", "Sn", "Sn", "Sn", "Hf", "Hf", "Hf", "Sn", "Hf", "Sn", "Sn", "Sn"], "cartesian_positions_angstrom": [[-0.332, 7.254, -15.514], [-1.829, 3.901, -15.477], [1.767, 4.364, -15.422], [-4.762, 4.299, -14.577], [-1.65, 0.686, -14.038], [-1.668, 5.921, -13.301], [0.009, 3.032, -13.291], [1.644, 6.373, -13.237], [2.958, 3.641, -12.474], [-6.521, 3.182, -12.433], [-2.99, 3.451, -12.43], [4.849, 4.857, -12.247], [-4.635, 4.426, -10.429], [4.724, 4.526, -10.41], [-1.51, 4.465, -10.4], [1.507, 4.487, -10.403], [-3.07, 1.72, -10.382], [-0.04, 1.828, -10.36], [0.019, 7.027, -10.335], [3.116, 3.584, -9.881], [-3.077, 3.545, -9.824], [-6.179, 3.544, -9.81], [0.005, 3.585, -9.734], [-1.537, 6.203, -9.718], [-1.532, 0.911, -9.693], [1.555, 6.209, -9.7], [3.08, 3.562, -7.926], [-3.076, 3.551, -7.903], [-6.166, 3.544, -7.892], [-0.001, 3.566, -7.853], [-1.539, 6.212, -7.844], [-1.538, 0.896, -7.832], [1.543, 6.214, -7.835], [1.548, 2.664, -7.285], [-3.091, 5.326, -7.273], [-4.615, 2.674, -7.266], [-1.544, 2.677, -7.245], [3.08, 5.317, -7.244], [-1.536, 7.994, -7.238], [-0.001, 5.333, -7.227], [-4.613, 2.671, -5.357], [-3.082, 5.327, -5.36], [-1.541, 2.671, -5.347], [0.001, 5.33, -5.339], [0.006, 0.002, -5.344], [1.546, 2.665, -5.364], [3.079, 5.321, -5.346], [-6.15, 3.556, -4.724], [3.077, 3.548, -4.723], [-3.078, 3.556, -4.722], [-1.543, 6.216, -4.723], [-1.537, 0.89, -4.723], [0.005, 3.549, -4.724], [1.542, 6.22, -4.724], [-6.153, 3.553, -2.831], [3.077, 3.553, -2.831], [-3.077, 3.553, -2.831], [-1.538, 6.217, -2.831], [-1.538, 0.888, -2.831], [0.0, 3.553, -2.831], [1.538, 6.217, -2.831], [0.0, 1.776, -2.204], [1.538, 4.441, -2.204], [-4.615, 4.441, -2.204], [4.615, 4.441, -2.204], [-3.077, 1.776, -2.204], [-1.538, 4.441, -2.204], [0.0, 7.105, -2.204], [0.0, 1.776, -0.317], [1.538, 4.441, -0.317], [-4.615, 4.441, -0.317], [4.615, 4.441, -0.317], [-3.077, 1.776, -0.317], [-1.538, 4.441, -0.317], [0.0, 7.105, -0.317], [-4.615, 2.664, 0.307], [-3.077, 5.329, 0.307], [-1.538, 2.664, 0.307], [0.0, 5.329, 0.307], [0.0, 0.0, 0.307], [1.538, 2.664, 0.307], [3.077, 5.329, 0.307], [-4.615, 2.664, 2.2], [-3.077, 5.329, 2.2], [-1.538, 2.664, 2.2], [0.0, 5.329, 2.2], [0.0, 0.0, 2.2], [1.538, 2.664, 2.2], [3.077, 5.329, 2.2], [0.0, 1.776, 2.831], [1.538, 4.441, 2.831], [-4.615, 4.441, 2.831], [4.615, 4.441, 2.831], [-3.077, 1.776, 2.831], [-1.538, 4.441, 2.831], [0.0, 7.105, 2.831], [0.004, 1.774, 4.714], [1.541, 4.443, 4.717], [-4.617, 4.436, 4.717], [4.615, 4.438, 4.714], [-3.078, 1.777, 4.718], [-1.54, 4.437, 4.716], [-0.002, 7.102, 4.723], [-6.152, 3.548, 5.354], [3.079, 3.548, 5.346], [-3.079, 3.553, 5.352], [-1.544, 6.208, 5.354], [-1.536, 0.888, 5.336], [0.003, 3.554, 5.34], [1.539, 6.217, 5.357], [-1.53, 0.886, 7.211], [0.005, 3.558, 7.215], [3.08, 3.545, 7.225], [-1.558, 6.204, 7.238], [-3.087, 3.552, 7.24], [1.548, 6.226, 7.244], [-6.149, 3.544, 7.243], [-1.53, 2.67, 7.825], [3.095, 5.322, 7.837], [-1.545, 7.978, 7.839], [1.534, 2.674, 7.844], [-0.001, 5.331, 7.857], [-4.608, 2.665, 7.888], [-3.097, 5.314, 7.903], [-1.521, 2.663, 9.703], [3.139, 5.3, 9.72], [-1.551, 7.961, 9.724], [1.553, 2.642, 9.733], [-0.002, 5.372, 9.734], [-4.637, 2.679, 9.812], [-3.172, 5.306, 9.828], [-6.196, 3.548, 10.325], [1.598, 6.21, 10.349], [-1.5, 0.915, 10.383], [-1.589, 6.169, 10.394], [-0.005, 3.55, 10.425], [-3.052, 3.499, 10.456], [3.019, 3.564, 10.477], [1.425, 4.597, 11.946], [-2.904, 1.582, 12.09], [0.27, 1.556, 12.083], [-1.608, 4.281, 12.097], [-1.921, 6.869, 12.245], [0.469, 7.265, 13.211], [3.51, 3.351, 13.454], [0.481, 3.495, 14.409], [-3.149, 3.455, 14.476], [-1.271, 0.472, 14.462], [-1.386, 5.76, 15.237], [2.094, 6.026, 15.294], [-6.159, 3.622, 15.479], [3.339, 3.355, 16.382], [-1.282, 2.5, 16.678], [-4.067, 2.734, 17.554], [0.334, 4.784, 17.521], [5.954, 5.221, 17.563], [1.66, 2.107, 18.505], [-2.464, 5.2, 18.532], [3.043, 5.402, 18.508], [-1.301, 2.446, 19.557], [0.249, 6.917, 19.692], [5.1, 4.552, 20.682], [-4.263, 3.911, 20.75], [1.409, 4.296, 20.663]]}, "structure_relaxed_in_r2scan": {"lattice_angstrom": [[6.153, 5.329, 0.0], [-7.692, 2.664, 0.0], [-1.144, -2.685, 37.126]], "species": ["Hf", "Hf", "Hf", "Sn", "Hf", "Sn", "Sn", "Sn", "Hf", "Hf", "Hf", "C", "Si", "Si", "Si", "Si", "Si", "Si", "Si", "C", "C", "C", "C", "C", "C", "C", "Si", "Si", "Si", "Si", "Si", "Si", "Si", "C", "C", "C", "C", "C", "C", "C", "Si", "Si", "Si", "Si", "Si", "Si", "Si", "C", "C", "C", "C", "C", "C", "C", "Si", "Si", "Si", "Si", "Si", "Si", "Si", "C", "C", "C", "C", "C", "C", "C", "Si", "Si", "Si", "Si", "Si", "Si", "Si", "C", "C", "C", "C", "C", "C", "C", "Si", "Si", "Si", "Si", "Si", "Si", "Si", "C", "C", "C", "C", "C", "C", "C", "Si", "Si", "Si", "Si", "Si", "Si", "Si", "C", "C", "C", "C", "C", "C", "C", "Si", "Si", "Si", "Si", "Si", "Si", "Si", "C", "C", "C", "C", "C", "C", "C", "Si", "Si", "Si", "Si", "Si", "Si", "Si", "C", "C", "C", "C", "C", "C", "C", "Hf", "Hf", "Hf", "Hf", "Si", "Sn", "Hf", "Sn", "Sn", "Sn", "Hf", "Hf", "Hf", "Sn", "Hf", "Sn", "Sn", "Sn", "Hf", "Hf", "Hf", "Sn", "Hf", "Sn", "Sn", "Sn"], "cartesian_positions_angstrom": [[-0.298, 7.292, -15.521], [-1.802, 3.895, -15.418], [1.798, 4.409, -15.408], [-4.735, 4.335, -14.573], [-1.586, 0.728, -14.06], [-1.614, 5.938, -13.268], [0.049, 3.092, -13.205], [1.698, 6.416, -13.212], [3.014, 3.697, -12.452], [-6.54, 3.181, -12.422], [-2.997, 3.506, -12.413], [4.917, 4.895, -12.244], [-4.624, 4.436, -10.429], [4.742, 4.528, -10.404], [-1.514, 4.467, -10.391], [1.511, 4.486, -10.406], [-3.05, 1.73, -10.39], [-0.036, 1.83, -10.345], [0.024, 7.026, -10.34], [3.118, 3.588, -9.856], [-3.082, 3.547, -9.801], [-6.172, 3.548, -9.801], [0.008, 3.583, -9.724], [-1.528, 6.208, -9.703], [-1.525, 0.91, -9.69], [1.563, 6.216, -9.708], [3.082, 3.559, -7.914], [-3.08, 3.551, -7.892], [-6.165, 3.543, -7.885], [-0.001, 3.564, -7.852], [-1.538, 6.211, -7.839], [-1.538, 0.896, -7.833], [1.544, 6.215, -7.843], [1.547, 2.662, -7.274], [-3.087, 5.326, -7.258], [-4.616, 2.67, -7.256], [-1.544, 2.676, -7.238], [3.08, 5.319, -7.24], [-1.537, 7.993, -7.231], [0.003, 5.332, -7.222], [-4.615, 2.668, -5.354], [-3.083, 5.326, -5.355], [-1.542, 2.67, -5.347], [0.001, 5.33, -5.34], [0.004, 0.001, -5.343], [1.544, 2.663, -5.361], [3.078, 5.322, -5.347], [-6.151, 3.555, -4.721], [3.076, 3.55, -4.72], [-3.079, 3.554, -4.719], [-1.542, 6.216, -4.72], [-1.539, 0.89, -4.72], [0.004, 3.55, -4.722], [1.542, 6.22, -4.72], [-6.153, 3.553, -2.831], [3.077, 3.553, -2.831], [-3.077, 3.553, -2.831], [-1.538, 6.217, -2.831], [-1.538, 0.888, -2.831], [0.0, 3.553, -2.831], [1.538, 6.217, -2.831], [0.0, 1.776, -2.204], [1.538, 4.441, -2.204], [-4.615, 4.441, -2.204], [4.615, 4.441, -2.204], [-3.077, 1.776, -2.204], [-1.538, 4.441, -2.204], [0.0, 7.105, -2.204], [0.0, 1.776, -0.317], [1.538, 4.441, -0.317], [-4.615, 4.441, -0.317], [4.615, 4.441, -0.317], [-3.077, 1.776, -0.317], [-1.538, 4.441, -0.317], [0.0, 7.105, -0.317], [-4.615, 2.664, 0.307], [-3.077, 5.329, 0.307], [-1.538, 2.664, 0.307], [0.0, 5.329, 0.307], [0.0, 0.0, 0.307], [1.538, 2.664, 0.307], [3.077, 5.329, 0.307], [-4.615, 2.664, 2.2], [-3.077, 5.329, 2.2], [-1.538, 2.664, 2.2], [0.0, 5.329, 2.2], [0.0, 0.0, 2.2], [1.538, 2.664, 2.2], [3.077, 5.329, 2.2], [0.0, 1.776, 2.831], [1.538, 4.441, 2.831], [-4.615, 4.441, 2.831], [4.615, 4.441, 2.831], [-3.077, 1.776, 2.831], [-1.538, 4.441, 2.831], [0.0, 7.105, 2.831], [0.003, 1.775, 4.718], [1.54, 4.443, 4.719], [-4.616, 4.439, 4.72], [4.616, 4.439, 4.717], [-3.078, 1.78, 4.72], [-1.54, 4.439, 4.718], [0.0, 7.103, 4.725], [-6.152, 3.551, 5.353], [3.078, 3.552, 5.345], [-3.077, 3.555, 5.352], [-1.543, 6.211, 5.352], [-1.539, 0.889, 5.339], [0.001, 3.553, 5.338], [1.541, 6.217, 5.354], [-1.534, 0.884, 7.222], [0.007, 3.559, 7.219], [3.078, 3.549, 7.233], [-1.557, 6.208, 7.242], [-3.086, 3.554, 7.245], [1.548, 6.228, 7.249], [-6.147, 3.549, 7.25], [-1.528, 2.672, 7.833], [3.09, 5.323, 7.855], [-1.546, 7.982, 7.84], [1.534, 2.678, 7.847], [0.0, 5.331, 7.853], [-4.607, 2.666, 7.891], [-3.097, 5.318, 7.897], [-1.518, 2.661, 9.71], [3.135, 5.296, 9.752], [-1.533, 7.97, 9.727], [1.565, 2.644, 9.744], [0.007, 5.365, 9.729], [-4.634, 2.684, 9.818], [-3.156, 5.312, 9.823], [-6.184, 3.559, 10.321], [1.585, 6.214, 10.357], [-1.503, 0.915, 10.384], [-1.571, 6.173, 10.373], [0.012, 3.556, 10.426], [-3.047, 3.51, 10.452], [3.028, 3.553, 10.48], [1.386, 4.719, 12.026], [-2.891, 1.637, 12.123], [0.223, 1.543, 12.1], [-1.575, 4.266, 12.095], [-1.88, 6.841, 12.237], [0.441, 7.33, 13.294], [3.488, 3.349, 13.443], [0.49, 3.523, 14.417], [-3.11, 3.495, 14.517], [-1.271, 0.446, 14.459], [-1.344, 5.782, 15.269], [2.104, 6.04, 15.324], [-6.17, 3.697, 15.518], [3.351, 3.402, 16.414], [-1.271, 2.497, 16.693], [-4.073, 2.778, 17.58], [0.37, 4.75, 17.554], [5.956, 5.239, 17.576], [1.689, 2.115, 18.587], [-2.451, 5.214, 18.567], [3.077, 5.484, 18.536], [-1.293, 2.46, 19.59], [0.265, 6.923, 19.683], [5.176, 4.623, 20.714], [-4.23, 3.885, 20.816], [1.458, 4.339, 20.709]]}}], "notes_on_the_results": {"notes": ["the search could add or remove atoms at the chemical potentials given, as if from a reservoir, and the interface energy includes what that gained; had the two crystals been their only source, with pure elements left over, the same cells would give 1.62 J/m², or less if those elements reacted in turn"]}, "run_times": ["structure search with the learned potential PET-MAD, 2 runs (164 atoms): 483 to 658 s each on 16 vCPUs (AMD EPYC, Intel Xeon).", "r²SCAN relaxation in our DFT code, 2 runs (164 atoms): 305 to 666 s each on 16 vCPUs (AMD EPYC, Intel Xeon).", "r²SCAN single point in our DFT code (164 atoms): 1,131 s on 16 vCPUs (AMD EPYC).", "r²SCAN single point in our DFT code (164 atoms): 154 s on 16 vCPUs (AMD EPYC)."]}